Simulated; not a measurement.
{"formula": "Fe2CoInN", "space_group": "P4/mmm", "property": "Bader charges", "method": {"name": "r²SCAN, with Bader's analysis of the density", "program": "our DFT code", "known_error": "In our tests on over 100 crystals, our DFT code's and VASP's mean charges of an element differed by 0.01 e in the median, and by about 0.3 e at most, in perchlorates, where our DFT code's match a calculation with all the electrons."}, "notes": ["A Bader charge is not an oxidation state: in a salt it's usually smaller, and in an alloy it also counts how the atoms share the space.", "Our own script averages the atoms' charges, and gives any maximum of the density on a bond between two like atoms of a non-metal or metalloid to those atoms.", "Electrons between the atoms, as in an electride, count as an atom's unless the density has a maximum there.", "The remaining notes are on the crystal's structure and ground state.", "r²SCAN can give a metal moments that are too large, or that the real one lacks, and can choose the wrong order."], "values": {"mean_charges_e": {"Fe": 0.51, "Co": 0.26, "In": 0.19, "N": -1.47}, "mean_basin_volumes_Å3": {"Fe": 10.9, "Co": 11.2, "In": 16.6, "N": 8.6}}, "structure": {"cell": {"a": 3.852, "c": 3.922}, "sites": [["Fe", "2e", 0, 0.5, 0.5], ["Co", "1a", 0, 0, 0], ["In", "1c", 0.5, 0.5, 0], ["N", "1b", 0, 0, 0.5]], "relaxed_in": "r²SCAN", "starting_structure": "a calculated one from the Alexandria database"}, "ground_state": {"method": "r²SCAN", "program": "our DFT code", "energy_above_hull_meV_per_atom": 161, "magnetic_order": "ferromagnetic"}, "run_times": {"this_property": ["Our DFT code, r²SCAN single point with Bader charges (5 atoms, 1,458 k-points, spin-polarised): 49 s on 4 vCPUs (AMD EPYC)."]}}